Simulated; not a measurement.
{"step": "Al(CH3)3* + WCl6* → Al(CH3)3Cl* + WCl5*", "face": "W(110)", "about": "Part of a network of reactions for the thermal atomic layer deposition of W on itself. The slab was cut from the crystal at rev-vdW-DF2's lattice (a = 3.172 Å), and is 6.7 Å thick, with its lowest 50% of atoms held. In rev-vdW-DF2's tests of this slab with Cl, CO and an adatom, a finer k-mesh than the energies' moved an energy of adsorption by up to 0.04 eV (2.1%), a wider cell (where the site was the same) by 0.010 eV (0.5%), and more held layers by 0.02 eV (0.8%), where the percentages are of those energies' mean size.", "method": "Plane-wave PAW DFT in our DFT code. rev-vdW-DF2 made the structures and vibrations, from starts that learned potentials proposed, and r²SCAN+rVV10, optB88-vdW and RPBE are single points on those structures. optB88-vdW is close kin to rev-vdW-DF2, so their agreement shows little, and RPBE has no dispersion, so it binds large fragments too weakly. A star marks what is adsorbed. Each fragment is alone in its cell on a clean face, where a film that grows is crowded and rough. Energies are electronic, with no zero-point energy unless they say so. The slab is W64, with its lowest 32 atoms held, in a cell of 1.14 nm² by 25 Å, with a dipole correction. Its k-mesh is 3×3 for structures and 3×3 for energies, which are extrapolated from a Gaussian smearing of 0.2 eV. Each energy had a search for lower electronic states. rev-vdW-DF2's also tested for a magnet, and the other methods have spin only where it found one. Reactants and products are each at their lowest found, and apart, from runs that aren't among those timed here. For a metal complex that any cycle doses, a whole silane, H2, O2, O3 and N2O, that is only among the forms in which it lands from the gas.", "search": "The learned potential PET-MAD began 36 scans and 80 guesses with the bonds half made, and refined the lowest.", "known_errors": ["Against 9 binding energies of H, O and small molecules on Ru, Rh and Ir, derived from measurements, the mean absolute error was 0.33 eV (29% of the mean size) in rev-vdW-DF2, 0.49 (43%) in r²SCAN+rVV10, 0.33 (29%) in optB88-vdW and 0.29 (25%) in RPBE. In rev-vdW-DF2, all of them were too strong. RPBE's error is mostly that of NH₃ and two alkanes, which it binds too weakly or not at all. In rev-vdW-DF2, 7 differences between them of over 0.2 eV (0.61 on average) were 25% off, and 100% had the right sign. So rev-vdW-DF2 missed our pass mark (0.2 eV and 25%, with differences under 50% off and 85% right in sign). Trends between faces are barely tested. No measured case had a halogen, a precursor or a large ligand, or was on Mo or a compound.", "In all 26 whole reactions that were checked against tabulated enthalpies (of metal halides, carbonyls and RuO₄), all four methods put the way from the gaseous precursor to the film too far uphill, by a mean 1.6 to 1.9 eV a molecule (47% to 57% of the mean size). Their spread doesn't show this error, and how it's shared among the steps is unknown.", "A random 162 steps were searched again on PET-MAD alone, about three times as hard and from another seed. In rev-vdW-DF2 its top was over 0.1 eV lower (about 14% of a typical barrier) in 24, and that much higher in 11. Only 10 of the lower ones were converged saddles that lead to the products, and those were at most 0.5 eV lower.", "As a test of the program alone, VASP made r²SCAN+rVV10 single points on the same structures for 1099 steps of smaller fragments without spin. Its barriers differed from our DFT code's by a mean 0.004 eV (0.6% of their mean size), and by at most 0.03."], "outcome": "Its barrier is unknown, which doesn't show that the step is slow. The search with the potential found no path from these reactants to these products.", "reaction_energy_eV": {"rev-vdW-DF2": -4.03, "r²SCAN+rVV10": -4.11, "optB88-vdW": -3.8, "RPBE": -3.3, "range": "0.81 eV, 21% of their mean size (0.31 eV without RPBE)", "signs": "agree"}, "notes": ["WCl6* is taken as it lands from the gas, with no full bond from its W to the slab. A form with one may be much lower, and may be the one in which it lands on another face."], "notes_on_the_results": {"doubts": ["Al(CH3)3Cl* is 1.35 eV higher in rev-vdW-DF2 in the lowest pose found with no bond past the usual limit."]}, "run_times": ["a search for a fragment's poses with the learned potential PET-MAD (113 atoms): 1,304 s on 16 vCPUs (Intel Xeon).", "a search for a step's saddles with the learned potential PET-MAD (120 atoms): 2,811 s on 16 vCPUs (AMD EPYC)."]}